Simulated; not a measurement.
{"series": "Permittivity and gap: perovskite SrMO₃ with 2 Sn for M in 8 formula units, with its cations in a quasi-random order, stress-free", "what_changes": "M", "about": "These values are gathered from the members' own records, and the series may have further members that aren't given here. A pair of members is compared in the methods that have both. The methods disagree on it if two put it in opposite orders, each by more than any stated margin, and it's otherwise too close to tell if one is within that margin. Signs are counted likewise. A percentage is null where the mean size is within the margin. Agreement between methods doesn't show that they're right.", "quantities": [{"quantity": "1000 over the mean static permittivity"}, {"quantity": "the permittivity between fields of ±1 MV/cm along the most polarisable axis", "methods_and_checks": [{"for": ["Hf", "Zr"], "about": "DFT in VASP at 0 K, in small ordered cells, from structures that the learned potential PET-MAD proposed. Each functional has its own relaxations. For such cells it has no check against measurements. A doped cell is one arrangement in one shape of cell, either of which can decide the sign of a change."}, {"for": ["Ti"], "about": "DFT in VASP at 0 K, in small ordered cells, from structures that the learned potential PET-MAD proposed. Each functional has its own relaxations. Of the checks against measurements that bear on such cells, r²SCAN+rVV10 passed none and missed 1, as the members' records say. A doped cell is one arrangement in one shape of cell, either of which can decide the sign of a change."}], "agreement": {"margin": 3.3, "all methods": {"on_each_pair's_order": {"agree": 3, "disagree": 0}}}}, {"quantity": "the gap, in eV", "methods_and_checks": ["DFT in VASP at 0 K, in small ordered cells, from structures that the learned potential PET-MAD proposed. Each functional has its own relaxations, but for the hybrids and any G₀W₀, which are on the r²SCAN+rVV10 structures. Of the checks against measurements that bear on such cells, HSE06 passed 1 and missed none, as the members' records say. A doped cell is one arrangement in one shape of cell, either of which can decide the sign of a change."], "agreement": {"margin": 0.02, "all methods": {"on_each_pair's_order": {"agree": 3, "disagree": 0}}}}]}